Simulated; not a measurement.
{"formula": "LaScCo10", "space_group": "Pmmm", "property": "orbital make-up of the electronic states", "method": {"name": "r²SCAN, with Löwdin's projections of the states", "program": "our DFT code", "known_error": "In our tests on 61 crystals, our DFT code and VASP agreed within 0.05 eV on a centre and 1 point on a share nine times in ten, but another choice of orbitals often changes a share by 10 to 60% of itself, and typically moves a centre by 0.1 eV, or by 0.3 for an early metal's d and 0.7 for a metal's p."}, "notes": ["Our DFT code projects the states on free atoms' orbitals, made orthogonal by Löwdin's method, and our own script averages over energy, so counts and shares are approximate.", "A shell's centre is the mean energy of the middle 80% of its filled states, over all its element's atoms, and its marks are the means around their 10% and 90% points. Its count includes its share of the bonds, so a formally empty shell has one too.", "Energies are from the Fermi level, and states are counted down to −12 eV, or −17 for La 5d and Sc 3d. A shell may have gaps between its marks, so its centre is a mean and needn't be a level. Weight in a distant band can pull a mark far out, and the centre too.", "Densities of states are of both spins, and are converged to about 5%, except beside narrow peaks and in dips. Those at the Fermi level are averaged over about 0.1 eV, so beside a steep edge they take in its tail.", "The rest of the states lies in shells that aren't named, such as most elements' outer s, or in no orbital, as between the atoms. Most metals' empty p shells aren't projected on, so their neighbours' counts and shares take in part of that weight.", "The d shells of La and Sc are wide enough to take in part of the neighbours' states, so their weight in the filled states and at the Fermi level can be too high.", "The f shell of La is empty in the free atom, so its count is mixed in from other states, and its weight in the filled states and at the Fermi level depends much on the projection.", "The remaining notes are on the crystal's structure and ground state.", "r²SCAN puts the magnetic metals Cr, Fe and Co too low in energy beside many of their compounds, so one that has been made can seem unstable, most of all where that element is among its competing phases.", "r²SCAN can give a metal moments that are too large, or that the real one lacks, and can choose the wrong order."], "structure": {"cell": {"a": 3.966, "b": 4.82, "c": 8.707}, "sites": [["La", "1a", 0, 0, 0], ["Sc", "1g", 0, 0.5, 0.5], ["Co", "1d", 0.5, 0, 0.5], ["Co", "1f", 0.5, 0.5, 0], ["Co", "2q", 0, 0, 0.3472], ["Co", "2r", 0, 0.5, 0.2056], ["Co", "4v", 0.5, 0.2553, 0.2614]], "relaxed_in": "r²SCAN", "starting_structure": "a calculated one from the Alexandria database"}, "values": {"filled_shells": {"La 5d": {"electrons_per_atom": 2.6, "centre_eV": -2.77, "lower_mark_eV": -5.3, "upper_mark_eV": -0.7}, "La 4f": {"electrons_per_atom": 0.2, "centre_eV": -1.88, "lower_mark_eV": -4.0, "upper_mark_eV": -0.3}, "Sc 3d": {"electrons_per_atom": 1.9, "centre_eV": -2.61, "lower_mark_eV": -5.1, "upper_mark_eV": -0.5}, "Co 3d": {"electrons_per_atom": 7.8, "centre_eV": -2.78, "lower_mark_eV": -4.6, "upper_mark_eV": -1.0}}, "states_at_the_fermi_level_per_eV_per_atom": 0.78, "mean_states_per_eV_per_atom_in_ranges_from_the_fermi_level": {"−1.5 to 0 eV": 0.86, "−0.3 to 0 eV": 0.7, "0 to 0.3 eV": 0.99, "0 to 1.5 eV": 1.14}, "shares_at_the_fermi_level_percent": {"Co 3d": 79, "La 5d": 4, "Sc 3d": 4, "La 4f": 1, "the rest": 12}, "states_at_the_fermi_level_per_eV_per_atom_of_its_element": {"La 5d": 0.41, "La 4f": 0.066, "Sc 3d": 0.38, "Co 3d": 0.74}}, "ground_state": {"method": "r²SCAN", "program": "our DFT code", "energy_above_hull_meV_per_atom": 49, "magnetic_order": "ferromagnetic"}, "notes_on_the_results": {"notes": ["Within 1.5 eV of the Fermi level the density of states, per eV and atom and averaged over about 0.1 eV, is highest (1.44) at +0.75 eV. It stays above half of that from −0.08 to +1.43 eV. Within 1.5 eV of the Fermi level it is lowest (0.58) at the upper end of that range."]}, "run_times": {"this_property": ["Our DFT code, r²SCAN single point with density of states (12 atoms, 288 k-points, 1,904-point k-mesh for the density of states, spin-polarised): 77 s on 16 vCPUs (AMD EPYC)."]}}